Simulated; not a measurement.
{"formula": "Hf2Mn4Ga3C3", "space_group": "C2/c", "property": "relaxed structure and formation energy", "method": {"name": "r²SCAN", "program": "dft", "known_error": "On magnetic metals in our tests, it missed measured formation enthalpies by 0.08 eV per atom and volumes by 2% on average. Its competing phases and elements may have used any of our builds. Put on one zero, their energies agreed within 0.13 meV per atom in nine of ten, but about one magnetic run in fifty ended in another state."}, "notes": ["A learned potential took the relaxation's first steps, and DFT finished it. No distortion of lower symmetry was looked for, except any that an order of spins or orbitals brings, so the crystal may be unstable against one.", "The values with spin–orbit coupling rest on a further run, with no atom moved and the spins started along c. All the others leave it out.", "The hull is built from a list of measured and predicted phases of these elements, in the same method. Most of those were relaxed by a learned potential and then loosely by DFT, which in a few left the potential's cell as it was.", "In our tests the cohesive energies of 22 transition metals missed by 0.4 eV per atom on average, and a compound carries its elements' errors in proportion.", "The states at the Fermi level are averaged over about 0.1 eV.", "A label such as Mn1 counts that element's sites, in the structure's order.", "Our list of phases has no other structure of this formula, so none was compared.", "r²SCAN can give a metal moments that are too large, or that the real one lacks, and can choose the wrong order."], "values": {"formation_energy_eV_per_atom": -0.404, "energy_above_hull_meV_per_atom": 94, "cohesive_energy_eV_per_atom": 5.15, "band_gap_eV": 0.0, "states_at_fermi_level_per_eV_per_atom": 0.37, "unenhanced_sommerfeld_coefficient_mJ_per_K2_per_mol_of_atoms": 0.86, "density_g_per_cm3": 9.08, "volume_Å3_per_atom": 12.53, "magnetic_order": "ferrimagnetic", "kind_of_order_is_decided_in_this_method": true, "net_moment_μB_per_formula_unit": 0.0, "formation_energy_with_spin_orbit_eV_per_atom": -0.404, "band_gap_with_spin_orbit_eV": 0.0, "states_at_fermi_level_with_spin_orbit_per_eV_per_atom": 0.36, "dimensions_of_bonding": 3, "is_polar": false, "nearest_neighbours_Å": {"Mn–C": 2.0, "Hf–C": 2.24, "Ga–Ga": 2.61}, "neighbours": {"Hf": "3 C (1 at 2.24, 1 at 2.26 and 1 at 2.27 Å), 8 Mn at 2.98 to 3.04 Å, 6 Ga at 3.00 to 3.33 Å and 2 Hf at 3.34 and 3.57 Å", "Mn1 and Mn2": "3 C at 2.00 to 2.02 Å, 3 Ga at 2.65 to 2.68 Å, 5 Mn at 2.67 to 3.02 Å and 4 Hf at 2.98 to 3.04 Å", "Ga1 and Ga2": "4 Ga at 2.61 to 2.63 Å, 4 Mn at 2.65 to 2.68 Å and 4 Hf at 3.00 to 3.33 Å", "C1 and C2": "4 Mn at 2.00 to 2.02 Å and 2 Hf at 2.24 to 2.27 Å [CMn₄Hf₂ octahedron, angles 84 to 98°]"}, "lowest_mixture_of_other_formulas": [{"formula": "HfC", "space_group": "Fm-3m", "share_of_atoms": 0.333, "formation_energy_eV_per_atom": -1.086, "structure_is_from": "the Materials Project"}, {"formula": "MnGa", "space_group": "P4/mmm", "share_of_atoms": 0.333, "formation_energy_eV_per_atom": -0.236, "structure_is_from": "the Materials Project"}, {"formula": "Mn2GaC", "space_group": "P6_3/mmc", "share_of_atoms": 0.333, "formation_energy_eV_per_atom": -0.173, "structure_is_by_analogy": true}], "energy_above_that_mixture_meV_per_atom": 94}, "structure": {"cell": {"a": 8.977, "b": 5.219, "c": 13.185, "beta": 103.11}, "sites": [["Hf", "8f", 0.0468, 0.0834, 0.8891], ["Mn", "8f", 0.1088, 0.4143, 0.0795], ["Mn", "8f", 0.2255, 0.4168, 0.4205], ["Ga", "4e", 0, 0.4554, 0.25], ["Ga", "8f", 0.2314, 0.1494, 0.2498], ["C", "4c", 0.25, 0.25, 0], ["C", "8f", 0.0851, 0.2553, 0.5]], "relaxed_in": "r²SCAN", "before_relaxation": {"source": "a calculated one from the Open Quantum Materials Database", "space_group": "C2/c", "cell": {"a": 8.909, "b": 5.168, "c": 12.834, "beta": 103.38}, "sites": [["Hf", "8f", 0.0459, 0.0837, 0.8866], ["Mn", "8f", 0.107, 0.4122, 0.0742], ["Mn", "8f", 0.2282, 0.4166, 0.4261], ["Ga", "4e", 0, 0.4356, 0.25], ["Ga", "8f", 0.2398, 0.1548, 0.2496], ["C", "4c", 0.25, 0.25, 0], ["C", "8f", 0.0861, 0.2589, 0.5]]}}, "notes_on_the_results": {"notes": ["Through its 3 C, Hf shares edges with 1 Hf and 2 Mn, and corners with 1 Hf (Hf–C–Hf 180°) and 8 Mn. Through its 3 C, each Mn shares edges with 1 Hf and 2 Mn, and corners with 4 Hf and 5 Mn (Mn–C–Mn 96 to 180°). That count leaves out Ga.", "The formation energy is relative to hcp Hf, antiferromagnetic δ-Mn (lower in r²SCAN than its usual form), α-Ga and graphite.", "Its opposed Mn moments are equal, as in an antiferromagnet, and it counts as ferrimagnetic only because no symmetry relates their sites."]}, "run_times": {"relaxation_and_ground_state": ["The learned potential PET-OMat, first guess at the structure, which DFT may not use (24 atoms): 8 s on 4 vCPUs (AMD EPYC).", "r²SCAN single point (24 atoms, 36 k-points, spin-polarised): 55 s on 4 vCPUs (Intel Xeon).", "r²SCAN single point, 65 runs: from 19 s (24 atoms, 192 k-points, light settings) to 3.6 min (24 atoms, 192 k-points, spin-polarised, light settings) on 16 vCPUs, summing to 1.7 h.", "r²SCAN relaxation, 8 runs: from 46 s (24 atoms, 144 k-points, 7 steps) to 3.3 min (24 atoms, 144 k-points, spin-polarised, 6 steps) on 16 vCPUs, summing to 14 min.", "r²SCAN single point with band energies (24 atoms, 297 k-points, bands at 203 k-points, spin-polarised): 2.5 min on 16 vCPUs (Intel Xeon).", "r²SCAN single point with density of states (24 atoms, 72 k-points, 576-point k-mesh for the density of states, spin-polarised): 2.5 min on 16 vCPUs (Intel Xeon).", "r²SCAN+SOC single point with density of states (24 atoms, 72 k-points, 576-point k-mesh for the density of states): 4.4 min on 16 vCPUs (Intel Xeon).", "Together these used 34 vCPU-hours."]}}